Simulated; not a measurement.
{"formula": "CaMg30NiO32", "space_group": "P4/mmm", "property": "magnetic ground state among collinear orders", "method": {"name": "r²SCAN+U (U = 2.4 eV on Ni)", "program": "dft", "known_error": "On oxides and halides with a U in our tests, it told rightly whether a magnet has a net moment or is an antiferromagnet in 158 of 184, missed measured ordered moments by 0.3 μB on average, and gave an order to 10 of 11 that really have none. Its competing phases and elements may have used any of our builds. Put on one zero, their energies agreed within 0.13 meV per atom in nine of ten, but about one magnetic run in fifty ended in another state."}, "notes": ["The moments are spins alone, and a site's is that within a sphere whose radius is about 0.4 of its atom's shortest bond.", "A label such as O1 counts that element's sites, in the structure's order.", "In our tests on oxides of divalent Mn or Ni, the gap in r²SCAN with a U was mostly too narrow, by up to 1.8 eV."], "caution": "Some of these results are doubtful; see the notes after them.", "structure": {"cell": {"a": 8.455, "c": 8.451}, "sites": [["Ca", "1a", 0, 0, 0], ["Mg", "1c", 0.5, 0.5, 0], ["Mg", "1d", 0.5, 0.5, 0.5], ["Mg", "2e", 0, 0.5, 0.5], ["Mg", "2f", 0, 0.5, 0], ["Mg", "4j", 0.2529, 0.2529, 0], ["Mg", "4k", 0.2497, 0.2497, 0.5], ["Mg", "8s", 0.2527, 0, 0.2534], ["Mg", "8t", 0.2502, 0.5, 0.2505], ["Ni", "1b", 0, 0, 0.5], ["O", "2g", 0, 0, 0.2615], ["O", "2h", 0.5, 0.5, 0.2506], ["O", "4i", 0, 0.5, 0.2523], ["O", "4l", 0.2625, 0, 0], ["O", "4m", 0.2534, 0, 0.5], ["O", "4n", 0.2522, 0.5, 0], ["O", "4o", 0.2504, 0.5, 0.5], ["O", "8r", 0.2497, 0.2497, 0.2501]], "relaxed_in": "r²SCAN+U (U = 2.4 eV on Ni)", "starting_structure": "a calculated one from the Materials Project"}, "values": {"magnetic_order": "ferromagnetic", "kind_of_order_is_decided_in_this_method": false, "net_moment_μB_per_formula_unit": 2.0, "magnetisation_T": 0.039, "site_moments_μB": {"Ni": 1.68, "O1": 0.04, "O5": 0.04}, "list_of_orders": [{"order": "spins opposed in all of the Ni–Ni pairs at 8.45 Å", "energy_meV_per_magnetic_atom": -0.6}, {"order": "spins opposed in 1/3 of the Ni–Ni pairs at 8.45 Å", "energy_meV_per_magnetic_atom": -0.6}, {"order": "spins opposed in 2/3 of the Ni–Ni pairs at 8.45 Å", "energy_meV_per_magnetic_atom": -0.6}, {"order": "parallel spins", "energy_meV_per_magnetic_atom": 0}]}, "ground_state": {"method": "r²SCAN+U", "program": "dft", "energy_above_hull_meV_per_atom": 17}, "notes_on_the_results": {"notes": ["By their coarse meshes of k-points, the list's energies can be several meV off.", "The magnetic order is undecided, since the lowest states are too close to rank with confidence. One of them has opposed spins and no net moment, and the values are for another. The spins lie 8.5 Å or more apart and hardly couple, so they would be paramagnetic at all but the lowest temperatures.", "No state is clearly lower than this one, of those found from seven collinear starts. The list's distances and energies, per Ni, are from rougher runs with fewer k-points, on the structure relaxed from parallel spins. With the full k-points, and relaxed only where that promised a gain, the best other state lies 0.6 meV per Ni lower. That is so slight that parallel spins are shown by convention. The gap depends on the order: in r²SCAN+U and on the same k-points, another state, with opposed spins and no net moment, has a gap that is 0.18 eV wider. The list leaves out the state without moments, which lies at +2183."]}}